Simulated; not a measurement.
{"series": "A free film of monoclinic (P2₁/c) HfO2 with (011) faces, 8 layers of cations thick, at its crystal's own lattice, with n × (HF taken up) on each face of the cell", "what_changes": "the number n", "about": "These values are gathered from the members' own records, and the series may have further members that aren't given here. A pair of members is compared in the methods that have both. The methods disagree on it if two put it in opposite orders, each by more than any stated margin, and it's otherwise too close to tell if one is within that margin. Signs are counted likewise. A percentage is null where the mean size is within the margin. Agreement between methods doesn't show that they're right.", "quantities": [{"quantity": "the mean surface energy of its two faces, against free HF at 0 K, in J/m²", "methods_and_checks": ["Single points, in VASP unless another code is named, on r²SCAN+rVV10 structures that the learned potential PET-MAD searched, at 0 K with static nuclei. One-shot HSE06 is HSE06's energy and levels on r²SCAN+rVV10's orbitals, without self-consistency. It hasn't been checked against measurements. A search with twice the effort, from another seed, found a lower form, by over 0.02 J/m², in 3 of 34 films with an ending or moved ions that keep their phase. The largest gain was 0.09 J/m², or 8% of their mean surface energy. The records give the forms so found, but a film with no such start may have missed as much."], "members": [{"member": "n = 1", "r²SCAN+rVV10": 0.662, "r²SCAN": 0.462, "PBEsol": 0.439, "LDA": 0.53, "one-shot HSE06": 0.381}, {"member": "n = 3", "r²SCAN+rVV10": -0.853, "r²SCAN": -0.958, "PBEsol": -0.862, "LDA": -1.053, "one-shot HSE06": -0.858}], "agreement": {"margin": 0.02, "all methods": {"on_each_member's_sign": {"agree": 2, "disagree": 0}, "on_each_pair's_order": {"agree": 1, "disagree": 0}}, "r²SCAN against r²SCAN+rVV10": {"on_each_member's_sign": {"agree": 2, "disagree": 0}, "on_each_pair's_order": {"agree": 1, "disagree": 0}, "mean_difference": -0.152, "mean_absolute_difference_as_percent_of_the_mean_size": 20.1, "mean_absolute_difference_in_changes_between_members_as_percent_of_their_mean_size": 6.3}, "PBEsol against r²SCAN+rVV10": {"on_each_member's_sign": {"agree": 2, "disagree": 0}, "on_each_pair's_order": {"agree": 1, "disagree": 0}, "mean_difference": -0.116, "mean_absolute_difference_as_percent_of_the_mean_size": 15.3, "mean_absolute_difference_in_changes_between_members_as_percent_of_their_mean_size": 14.1}, "LDA against r²SCAN+rVV10": {"on_each_member's_sign": {"agree": 2, "disagree": 0}, "on_each_pair's_order": {"agree": 1, "disagree": 0}, "mean_difference": -0.166, "mean_absolute_difference_as_percent_of_the_mean_size": 21.9, "mean_absolute_difference_in_changes_between_members_as_percent_of_their_mean_size": 4.5}, "one-shot HSE06 against r²SCAN+rVV10": {"on_each_member's_sign": {"agree": 2, "disagree": 0}, "on_each_pair's_order": {"agree": 1, "disagree": 0}, "mean_difference": -0.143, "mean_absolute_difference_as_percent_of_the_mean_size": 18.9, "mean_absolute_difference_in_changes_between_members_as_percent_of_their_mean_size": 18.2}}}, {"quantity": "the film's energy over the compound's usual crystal, against free HF at 0 K, in meV per cation", "methods_and_checks": ["Single points, in VASP unless another code is named, on r²SCAN+rVV10 structures that the learned potential PET-MAD searched, at 0 K with static nuclei. One-shot HSE06 is HSE06's energy and levels on r²SCAN+rVV10's orbitals, without self-consistency. It hasn't been checked against measurements. A search with twice the effort, from another seed, found a lower form, by over 0.02 J/m², in 3 of 34 films with an ending or moved ions that keep their phase. The largest gain was 0.09 J/m², or 8% of their mean surface energy. The records give the forms so found, but a film with no such start may have missed as much."], "members": [{"member": "n = 1", "r²SCAN+rVV10": 192.4, "r²SCAN": 134.4, "PBEsol": 127.6, "LDA": 154.0, "one-shot HSE06": 110.9}, {"member": "n = 3", "r²SCAN+rVV10": -247.9, "r²SCAN": -278.7, "PBEsol": -250.7, "LDA": -306.3, "one-shot HSE06": -249.4}], "agreement": {"margin": 3.0, "all methods": {"on_each_member's_sign": {"agree": 2, "disagree": 0}, "on_each_pair's_order": {"agree": 1, "disagree": 0}}, "r²SCAN against r²SCAN+rVV10": {"on_each_member's_sign": {"agree": 2, "disagree": 0}, "on_each_pair's_order": {"agree": 1, "disagree": 0}, "mean_difference": -44.4, "mean_absolute_difference_as_percent_of_the_mean_size": 20.2, "mean_absolute_difference_in_changes_between_members_as_percent_of_their_mean_size": 6.2}, "PBEsol against r²SCAN+rVV10": {"on_each_member's_sign": {"agree": 2, "disagree": 0}, "on_each_pair's_order": {"agree": 1, "disagree": 0}, "mean_difference": -33.8, "mean_absolute_difference_as_percent_of_the_mean_size": 15.4, "mean_absolute_difference_in_changes_between_members_as_percent_of_their_mean_size": 14.1}, "LDA against r²SCAN+rVV10": {"on_each_member's_sign": {"agree": 2, "disagree": 0}, "on_each_pair's_order": {"agree": 1, "disagree": 0}, "mean_difference": -48.4, "mean_absolute_difference_as_percent_of_the_mean_size": 22.0, "mean_absolute_difference_in_changes_between_members_as_percent_of_their_mean_size": 4.5}, "one-shot HSE06 against r²SCAN+rVV10": {"on_each_member's_sign": {"agree": 2, "disagree": 0}, "on_each_pair's_order": {"agree": 1, "disagree": 0}, "mean_difference": -41.5, "mean_absolute_difference_as_percent_of_the_mean_size": 18.9, "mean_absolute_difference_in_changes_between_members_as_percent_of_their_mean_size": 18.2}}}, {"quantity": "the film's gap, in eV", "methods_and_checks": ["Single points, in VASP unless another code is named, on r²SCAN+rVV10 structures that the learned potential PET-MAD searched, at 0 K with static nuclei. One-shot HSE06 is HSE06's energy and levels on r²SCAN+rVV10's orbitals, without self-consistency. The crystals' ionisation energies in HSE06, one-shot or self-consistent, against 9 from photoemission on oxides and GaN: 7% off on average (our mark is 10%), and 3 are too large in size; the changes between them are 71% off (mark 50%), and 24 of 27 go the right way. This missed our marks. A search with twice the effort, from another seed, found a lower form, by over 0.02 J/m², in 3 of 34 films with an ending or moved ions that keep their phase. The largest gain was 0.09 J/m², or 8% of their mean surface energy. The records give the forms so found, but a film with no such start may have missed as much. With hydrogen on the faces, the levels depend on which of several nearly tied arrangements is lowest. In 33 of our first 94 watered films with several forms, those within 0.1 eV of each other differed by over 0.5 eV in the vacuum's step, and by up to 1.9 eV, or 30% of an ionisation energy. One-shot gaps are wider than self-consistent ones by 10% in TiO2, 32% in CeO2, and within 5% of them in our other compounds that had both."], "members": [{"member": "n = 1", "r²SCAN+rVV10": 4.7, "one-shot HSE06": 5.91}, {"member": "n = 3", "r²SCAN+rVV10": 4.76, "one-shot HSE06": 5.98}], "agreement": {"margin": 0.05, "one-shot HSE06 against r²SCAN+rVV10": {"on_each_member's_sign": {"agree": 2, "disagree": 0}, "on_each_pair's_order": {"agree": 1, "disagree": 0}, "mean_difference": 1.22, "mean_absolute_difference_as_percent_of_the_mean_size": 25.7, "mean_absolute_difference_in_changes_between_members_as_percent_of_their_mean_size": 16.7}}}, {"quantity": "the crystal's ionisation energy through the film's faces, as their mean, in eV", "methods_and_checks": ["Single points, in VASP unless another code is named, on r²SCAN+rVV10 structures that the learned potential PET-MAD searched, at 0 K with static nuclei. One-shot HSE06 is HSE06's energy and levels on r²SCAN+rVV10's orbitals, without self-consistency. The crystals' ionisation energies in HSE06, one-shot or self-consistent, against 9 from photoemission on oxides and GaN: 7% off on average (our mark is 10%), and 3 are too large in size; the changes between them are 71% off (mark 50%), and 24 of 27 go the right way. This missed our marks. A search with twice the effort, from another seed, found a lower form, by over 0.02 J/m², in 3 of 34 films with an ending or moved ions that keep their phase. The largest gain was 0.09 J/m², or 8% of their mean surface energy. The records give the forms so found, but a film with no such start may have missed as much. With hydrogen on the faces, the levels depend on which of several nearly tied arrangements is lowest. In 33 of our first 94 watered films with several forms, those within 0.1 eV of each other differed by over 0.5 eV in the vacuum's step, and by up to 1.9 eV, or 30% of an ionisation energy. One-shot gaps are wider than self-consistent ones by 10% in TiO2, 32% in CeO2, and within 5% of them in our other compounds that had both."], "members": [{"member": "n = 1", "r²SCAN+rVV10": 7.62, "one-shot HSE06": 8.36}, {"member": "n = 3", "r²SCAN+rVV10": 7.83, "one-shot HSE06": 8.56}], "agreement": {"margin": 0.05, "one-shot HSE06 against r²SCAN+rVV10": {"on_each_member's_sign": {"agree": 2, "disagree": 0}, "on_each_pair's_order": {"agree": 1, "disagree": 0}, "mean_difference": 0.735, "mean_absolute_difference_as_percent_of_the_mean_size": 9.5, "mean_absolute_difference_in_changes_between_members_as_percent_of_their_mean_size": 4.8}}}, {"quantity": "the energy of the change from the bare film, against free HF at 0 K, in eV for each (HF taken up)", "methods_and_checks": ["Single points, in VASP unless another code is named, on r²SCAN+rVV10 structures that the learned potential PET-MAD searched, at 0 K with static nuclei. One-shot HSE06 is HSE06's energy and levels on r²SCAN+rVV10's orbitals, without self-consistency. It hasn't been checked against measurements. A search with twice the effort, from another seed, found a lower form, by over 0.02 J/m², in 3 of 34 films with an ending or moved ions that keep their phase. The largest gain was 0.09 J/m², or 8% of their mean surface energy. The records give the forms so found, but a film with no such start may have missed as much."], "members": [{"member": "n = 1", "r²SCAN+rVV10": -3.076, "r²SCAN": -3.0, "PBEsol": -2.781, "LDA": -3.03, "one-shot HSE06": -2.869}, {"member": "n = 3", "r²SCAN+rVV10": -2.199, "r²SCAN": -2.102, "PBEsol": -1.936, "LDA": -2.238, "one-shot HSE06": -1.917}], "agreement": {"margin": 0.03, "all methods": {"on_each_member's_sign": {"agree": 2, "disagree": 0}, "on_each_pair's_order": {"agree": 1, "disagree": 0}}, "r²SCAN against r²SCAN+rVV10": {"on_each_member's_sign": {"agree": 2, "disagree": 0}, "on_each_pair's_order": {"agree": 1, "disagree": 0}, "mean_difference": 0.0865, "mean_absolute_difference_as_percent_of_the_mean_size": 3.3, "mean_absolute_difference_in_changes_between_members_as_percent_of_their_mean_size": 2.4}, "PBEsol against r²SCAN+rVV10": {"on_each_member's_sign": {"agree": 2, "disagree": 0}, "on_each_pair's_order": {"agree": 1, "disagree": 0}, "mean_difference": 0.279, "mean_absolute_difference_as_percent_of_the_mean_size": 10.6, "mean_absolute_difference_in_changes_between_members_as_percent_of_their_mean_size": 3.6}, "LDA against r²SCAN+rVV10": {"on_each_member's_sign": {"agree": 2, "disagree": 0}, "on_each_pair's_order": {"agree": 1, "disagree": 0}, "mean_difference": 0.0035, "mean_absolute_difference_as_percent_of_the_mean_size": 1.6, "mean_absolute_difference_in_changes_between_members_as_percent_of_their_mean_size": 9.7}, "one-shot HSE06 against r²SCAN+rVV10": {"on_each_member's_sign": {"agree": 2, "disagree": 0}, "on_each_pair's_order": {"agree": 1, "disagree": 0}, "mean_difference": 0.244, "mean_absolute_difference_as_percent_of_the_mean_size": 9.3, "mean_absolute_difference_in_changes_between_members_as_percent_of_their_mean_size": 8.6}}}, {"quantity": "the mean surface stress, in N/m", "methods_and_checks": ["Single points, in VASP unless another code is named, on r²SCAN+rVV10 structures that the learned potential PET-MAD searched, at 0 K with static nuclei. One-shot HSE06 is HSE06's energy and levels on r²SCAN+rVV10's orbitals, without self-consistency. It hasn't been checked against measurements. A search with twice the effort, from another seed, found a lower form, by over 0.02 J/m², in 3 of 34 films with an ending or moved ions that keep their phase. The largest gain was 0.09 J/m², or 8% of their mean surface energy. The records give the forms so found, but a film with no such start may have missed as much."], "members": [{"member": "n = 1", "r²SCAN+rVV10": 0.03}, {"member": "n = 3", "r²SCAN+rVV10": -0.15}]}]}